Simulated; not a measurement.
{"formula": "Li2CaSiS4", "space_group": "I-42m", "property": "refractive index and optical absorption", "method": {"name": "r²SCAN by independent particles, moved to HSE06's gap, without excitons, local fields, phonons or spin–orbit coupling", "program": "dft", "known_error": "In our tests on 54 crystals with direct gaps over 1.2 eV, it missed the refractive index measured below the gap by 3% on average, while Abbe numbers were about a quarter too high, and absorption near the edge was often only half the measured."}, "notes": ["The onsets share the error of HSE06's gap. In our tests on 150 semiconductors to which it gave 1 to 4 eV, HSE06 missed the measured gap by 0.3 eV on average, and was up to about 1 eV too narrow in ionic ones.", "Coordinates of k are in the reciprocal axes of the conventional cell.", "The remaining notes are on the crystal's structure and ground state.", "The gap in r²SCAN is typically 20 to 30% too narrow, by our tests."], "values": {"refractive_index_at_long_wavelengths": 2.14, "electronic_permittivity": 4.59, "refractive_index_at_589_nm": 2.21, "refractive_index_at_589_nm_by_polarisation": {"across c": 2.22, "along c": 2.2}, "birefringence_at_long_wavelengths": 0.011, "birefringence_at_589_nm": 0.013, "abbe_number": 23, "onset_of_direct_absorption_at_1_per_μm_eV": 4.69, "onset_above_band_gap_eV": 0.98, "onset_of_direct_absorption_at_10_per_μm_eV": 4.99, "direct_absorption_at_589_nm_per_μm": 0, "efficiency_of_an_ideal_solar_cell_0.5_μm_thick_by_direct_absorption_percent": 0.0}, "structure": {"cell": {"a": 6.43, "c": 7.482}, "sites": [["Li", "4d", 0, 0.5, 0.25], ["Ca", "2a", 0, 0, 0], ["Si", "2b", 0, 0, 0.5], ["S", "8i", 0.1927, 0.1927, 0.339]], "relaxed_in": "r²SCAN", "starting_structure": "a calculated one, made by putting other elements into a structure from the Materials Project or the Crystallography Open Database and relaxing it with the learned potential PET-OMat"}, "ground_state": {"method": "r²SCAN", "program": "dft", "energy_above_hull_meV_per_atom": 9, "magnetic_order": "none"}, "notes_on_the_results": {"notes": ["Every transition is moved up by 0.63 eV, which makes the least direct gap 3.71 eV, as in HSE06. That is also its band gap.", "The transition across r²SCAN's least direct gap, at the zone-boundary point k = (0, 0, 1), is forbidden or nearly so: its Kane energy 2|p|²/m is under 0.01 eV. The first transition at that point whose mean Kane energy is 1 eV or more lies 1.56 eV higher.", "Direct absorption that is under 1 per μm, but can still matter in a thick piece, begins at the least direct gap of 3.71 eV.", "Some polarisation reaches 1 per μm at 4.59 eV, and at 4.90 eV all of them do, a spread of 0.31 eV. By axis, it is first reached at 4.59 eV across c and 4.90 eV along c.", "Up to 11 eV, the mean ε₂, smoothed by 0.1 eV, has peaks of 9.1 at 6.6 eV and 8.5 at 8.2 eV."]}, "run_times": {"this_property": ["HSE06 single point with band energies (8 atoms, 32 k-points, bands at 1 k-point): 5 s on 16 vCPUs (AMD EPYC).", "r²SCAN single point with independent-particle optics (8 atoms, 5×5×5 k-mesh, 58 bands, k·p interpolation between the k-points): 25 s on 4 vCPUs (AMD EPYC).", "r²SCAN single point with independent-particle optics (8 atoms, 5×5×5 k-mesh, 1 k-point for the optics, 20 empty bands): 8 s on 4 vCPUs (AMD EPYC).", "Together these used 3.5 vCPU-minutes."]}}